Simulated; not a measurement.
{"formula": "Rb3GaPb4", "space_group": "Pmmn", "property": "Bader charges", "method": {"name": "r²SCAN, with Bader's analysis of the density", "program": "our DFT code", "known_error": "In our tests on over 100 crystals, our DFT code's and VASP's mean charges of an element differed by 0.01 e in the median, and by about 0.3 e at most, in perchlorates, where our DFT code's match a calculation with all the electrons."}, "notes": ["Sites are numbered by element in the order of the structure's list, and are given only where an element's atoms differ by 0.05 e or more.", "A Bader charge is not an oxidation state: in a salt it's usually smaller, and in an alloy it also counts how the atoms share the space.", "Our own script averages the atoms' charges, and gives any maximum of the density on a bond between two like atoms of a non-metal or metalloid to those atoms.", "Electrons between the atoms, as in an electride, count as an atom's unless the density has a maximum there.", "The values leave out spin–orbit coupling."], "values": {"mean_charges_e": {"Rb": 0.73, "Ga": -0.32, "Pb": -0.47}, "charges_of_unlike_sites_e": {"Pb1": -0.5, "Pb2": -0.44}, "mean_basin_volumes_Å3": {"Rb": 33.6, "Ga": 29.7, "Pb": 49.3}}, "structure": {"origin_choice": 2, "cell": {"a": 7.298, "b": 13.817, "c": 6.502}, "sites": [["Rb", "2a", 0.25, 0.25, 0.0345], ["Rb", "4e", 0.25, 0.0046, 0.6705], ["Ga", "2b", 0.25, 0.75, 0.8071], ["Pb", "4e", 0.25, 0.6316, 0.1678], ["Pb", "4f", 0.0016, 0.25, 0.5255]], "relaxed_in": "r²SCAN", "starting_structure": "a calculated one from the Alexandria database"}, "ground_state": {"method": "r²SCAN", "program": "our DFT code", "energy_above_hull_meV_per_atom": 55, "magnetic_order": "none"}, "run_times": {"this_property": ["Our DFT code, r²SCAN single point with Bader charges (16 atoms, 144 k-points): 28 s on 16 vCPUs (Intel Xeon)."]}}